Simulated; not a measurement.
{"formula": "Ta9VO25", "space_group": "I-4", "property": "point defect", "of": {"defect": "O vacancy", "site": ["O", "8g", 0.1767, 0.7833, 0.0066]}, "method": {"name": "HSE06 supercell at one k-point, with the atoms held where r²SCAN left them after a search in PBEsol, and corrected for its size", "program": "VASP 6.6.1, with our DFT code for the band gap and the permittivities, and pydefect 0.10.1 for the correction", "known_error": "Seven anion vacancies' levels were 0.5 eV from measured ones on average."}, "notes": ["In such a compound of Ta and V, HSE06's gap may be too wide as well as too narrow, and the levels' depths err with it.", "The remaining notes are on the crystal's structure and ground state.", "In our tests on thirteen oxides of pentavalent V, the gap in r²SCAN was from 13% narrower than the measured one to 30% wider, and more often wider."], "caution": "Some of these results are doubtful; see the notes after them.", "structure": {"cell": {"a": 15.734, "c": 3.828}, "sites": [["Ta", "2a", 0, 0, 0], ["Ta", "8g", 0.1033, 0.2201, 0.9984], ["Ta", "8g", 0.1184, 0.6764, 0.997], ["V", "2c", 0, 0.5, 0.25], ["O", "2b", 0, 0, 0.5], ["O", "8g", 0.0114, 0.7211, 0.9954], ["O", "8g", 0.052, 0.1157, 0], ["O", "8g", 0.0563, 0.4275, 0.4885], ["O", "8g", 0.1128, 0.2524, 0.4975], ["O", "8g", 0.1475, 0.6585, 0.5024], ["O", "8g", 0.1767, 0.7833, 0.0066]], "relaxed_in": "r²SCAN", "starting_structure": "a calculated one from the Materials Project"}, "values": {"host_band_gap_eV": 4.05, "stable_charges": [2, 1, 0], "further_charges_may_be_stable": true, "transition_levels": [{"charges": "+2/+1", "above_valence_band_eV": 3.04, "below_conduction_band_eV": 1.01}, {"charges": "+1/0", "above_valence_band_eV": null, "below_conduction_band_eV": null}]}, "ground_state": {"method": "r²SCAN", "program": "our DFT code", "energy_above_hull_meV_per_atom": 0, "magnetic_order": "none"}, "notes_on_the_results": {"notes": ["Charges from +2 to 0 were calculated, in a supercell of 105 atoms whose images lie 11.5 Å apart. There, at one mean-value k-point, away from Γ, VASP relaxed seven defect structures with PBEsol, and then, with r²SCAN, the best at each charge that the defect held. A relaxation stops, often at its first step in the second functional, once it is predicted to gain under 4 meV more in the first or 8 meV in the second, and that gain is counted. One that runs out of steps may have up to 50 meV left. The size correction (after Kumagai and Oba) uses a static permittivity of 35 to 55 by axis. Of three sites it is on the one that is lowest at a charge of +2, by 0.21 and 0.28 eV in PBEsol. Its other charges were started only there, and on another site its levels may differ. Of the seven sites that O has, only three were calculated.", "VASP then ran HSE06 on two of the defect's structures and on the perfect cell, with the atoms held. Those are the states that were stable in r²SCAN or might become so, and the hybrid hasn't tested any other charge. The valence-band top is the perfect cell's highest level, moved by r²SCAN's step from its k-point to the true top, and the gap of 4.0 eV is HSE06's by our DFT code. These values leave out spin–orbit coupling, which hardly changes the ground state's gap.", "As the Fermi level rises through the gap, the defect's charge goes from +2 to +1, then 0. (+2/+1) lies 3.04 eV above the valence-band top and 1.01 eV below the conduction-band bottom. (+1/0) isn't settled: at a charge of 0, a further electron may well be held like the one before it, but this method can't show by how much. It isn't known whether the defect can turn negative.", "Counting from the valence-band top, the study from r²SCAN's energies, in the same gap, has (+2/+1) at 3.12 eV; (+1/0) not settled. That study's energy at a charge of +1 isn't plain r²SCAN's, whose self-interaction tends to spread a carrier. The trapped electron's energy is taken from its orbital, as calculated in the same structure without that carrier.", "At a charge of +2, its 2 nearest Ta (at first 1.91 Å away) move about 0.4 Å outwards. At a charge of +1, with one unpaired electron and 87% of the atoms' spin on one V, its 2 nearest Ta (at first 1.91 Å away) move about 0.4 Å outwards.", "At a charge of +1, HSE06 leaves a force of 0.9 eV/Å, net of any in the perfect cell, on an atom, so that state might gain up to some tenths of an eV by relaxing. With self-interaction taken out, the study in r²SCAN traps an electron 0.93 eV from the conduction-band bottom, at a charge of +1. Methods can differ by half an eV or more on such a carrier, even on one structure."]}, "run_times": {"this_property": ["Our DFT code, r²SCAN single point (35 atoms, 24 k-points): 26 s on 4 vCPUs (AMD EPYC).", "Our DFT code, HSE06 single point with band energies (35 atoms, 24 k-points, bands at 3 k-points): 5.2 min on 16 vCPUs (AMD EPYC).", "Our DFT code, r²SCAN single point with band energies (35 atoms, 40 k-points, bands at 4 k-points): 15 s on 16 vCPUs (AMD EPYC).", "Our DFT code, r²SCAN DFPT Γ-point phonons, permittivity and Born charges with their ground state (35 atoms, 24 k-points, further k-points of its own for the field's response): 2.6 min on 16 vCPUs (AMD EPYC).", "Our DFT code, r²SCAN DFPT Γ-point phonons with their ground state (35 atoms, 80 k-points): 4.8 min on 16 vCPUs (AMD EPYC).", "pydefect, finite-size charge corrections, 12 runs: 2 to 6 s each on 4 vCPUs, summing to 38 s.", "Its runs, timed or not, include those on the perfect crystal, and the semilocal search for the defect's structures."]}}